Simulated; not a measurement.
{"material": "amorphous SiO₂/largely crystalline HfO₂ with an oxide layer of 75% Ga and 25% Sn", "family": "dipole layers between amorphous silica and largely crystalline hafnia", "design": {"dopant": "Ga", "codopant": "Sn", "share": 25}, "added_cations_1e14_per_cm2": {"Ga": 5.44, "Sn": 1.81}, "method": "Learned potentials made this structure. NEP89 quenched the two films, and PET-MAD relaxed them, and then, with every mass set to 25 u, melted the middle of the stack at 5000 K, held it at 3200 K for 4.5 ps, cooled it to 1400 K in 9 ps and then to 100 K, and relaxed it. r²SCAN at 500 eV (PAW, Γ point, dipole correction) then relaxed it for up to 12 steps, towards 0.12 eV/Å. Atoms tagged 0 stayed where the potentials put them, and those tagged 2 moved as one body. The undoped stacks' and crystalline oxides' values were calculated beforehand in the DFT code, with the same PAW files. A threshold shift is the vacuum step of a blank, which is the same stack with a layer of HfO₂, less this stack's.", "check_against_measurements": "This method missed its check: for six elements, differences between mean shifts were 0.32 V off, where 0.25 was allowed and predicting no change gives 0.44. That supports a large change's direction, and not its size. The other quantities are unchecked. No measured shift was compared for Ga. No measured shift was compared for Sn.", "limits": "There is no silicon channel, gate metal or fixed charge, and the layer was put at the interface by hand. The potentials have no explicit long-range electrostatics. PET-MAD's energies favour large dipoles more than r²SCAN's do, so it probably exaggerates differences between layers. The slab's free faces can set its gap. The melt's height is fixed by an assumed volume for each oxide, which the added thickness mostly repeats.", "note": "This is one small glass. Its step scatters from glass to glass by 0.6 to 1.2 V, depending on the layer, so only the mean of many is a prediction. A state's shares are as the DFT code divides it among the atoms, and another division would give other shares.", "zero_of_the_shifts": "The blank only adds HfO₂ to HfO₂, which should shift nothing, yet its vacuum step lies 0.26 ± 0.05 V from that of the stack with no layer, for an unknown cause. So the zero of these shifts is unsure by about that much, and those from the blank were mostly more negative than the measured ones.", "threshold_shift_of_all_cells_V": {"mean": 0.078, "standard_error": 0.067, "cells": 119, "mean_from_the_stack_with_no_layer": 0.344}, "r2SCAN": {"vacuum_step_hafnia_less_silica_eV": -1.868, "slab_gap_eV": 3.783, "highest_filled_state_shares": {"O": 0.95, "Si": 0.0, "Hf": 0.03, "Ga": 0.0, "Sn": 0.01}, "lowest_empty_state_shares": {"O": 0.58, "Si": 0.02, "Hf": 0.08, "Ga": 0.12, "Sn": 0.2}, "threshold_shift_V": 0.573, "largest_force_left_eV_per_angstrom": 0.053, "dopants": {"Ga": {"effective_coordination_number": 4.02, "oxygen_bond_angstrom": 1.857, "share_of_its_oxygens_on_Si": 0.45, "share_of_its_oxygens_on_Hf": 0.41}, "Sn": {"effective_coordination_number": 4.83, "oxygen_bond_angstrom": 2.027, "share_of_its_oxygens_on_Si": 0.11, "share_of_its_oxygens_on_Hf": 0.56}}, "Si_O_Si_bridges": 41, "oxygens_on_one_Si": 14, "O_O_bonds": 0}, "structure_from_the_learned_potentials": {"cell_angstrom": [10.5, 10.5, 29.0], "elements": "O O Si O O O O Si O O O Si O O O Si O Si Si O O O O O O O Si O Si Si O O O Si O O Si O Si O Si O O O O Si O O Si O Si O O O O Si O O Si O O Si Si O O Si Si O Si Si O O O O Hf O O O O O O O O O Hf Hf O Hf Hf O O Hf O Hf O O O Hf O Hf Hf O O O O O O Hf Hf O O O Hf Hf O O Hf O Hf O O Hf O O O Hf O O O O Hf Hf O Hf O O O Hf O O O O Hf Hf Ga O O O Ga Sn O O Ga O O O O O O O Ga Ga O Ga Sn", "tags": "100010011000011001001011001001101010111110011001111100111000010011110011221211122212221211122112112121212221221112121211222212211112221121112121111111111111111111111", "positions_angstrom": [[6.467, 9.028, 10.078], [10.329, 9.98, 5.607], [3.38, 1.358, 6.31], [6.757, 5.049, 8.504], [0.724, 9.366, 10.126], [6.169, 8.656, 5.806], [4.841, 9.188, 7.989], [3.774, 9.038, 11.972], [5.425, 5.041, 13.812], [3.032, 5.545, 5.381], [8.821, 7.913, 5.682], [7.364, 7.682, 6.35], [7.902, 3.769, 6.535], [8.397, 7.335, 10.394], [3.759, 2.119, 10.911], [0.332, 0.782, 6.425], [10.494, 8.426, 7.715], [4.298, 2.026, 9.34], [10.331, 9.633, 8.804], [9.469, 2.91, 8.531], [10.4, 2.645, 13.313], [4.723, 3.605, 9.131], [3.599, 4.484, 15.735], [5.318, 0.769, 9.505], [10.488, 4.592, 6.826], [1.016, 7.548, 5.416], [10.312, 3.414, 9.853], [3.54, 8.05, 6.044], [9.413, 3.357, 6.97], [6.517, 5.065, 12.637], [3.479, 1.674, 16.722], [0.295, 0.471, 8.028], [0.652, 2.291, 10.723], [10.304, 8.426, 6.085], [4.55, 7.985, 12.895], [1.853, 0.997, 5.989], [0.71, 9.15, 11.734], [5.876, 5.145, 11.128], [3.791, 1.49, 12.429], [0.104, 0.166, 12.333], [0.74, 1.768, 12.27], [9.912, 2.078, 6.103], [6.963, 6.157, 6.046], [6.921, 3.018, 10.165], [0.838, 4.56, 9.31], [3.625, 4.202, 6.148], [1.872, 6.428, 7.547], [2.194, 9.027, 12.292], [7.799, 8.422, 9.408], [3.931, 8.999, 10.362], [6.048, 4.296, 9.742], [0.707, 5.28, 14.955], [3.558, 1.579, 7.917], [3.666, 2.724, 5.458], [6.242, 4.837, 16.301], [5.124, 9.66, 9.483], [4.364, 10.484, 12.389], [4.324, 0.111, 5.843], [2.386, 6.914, 6.063], [5.187, 4.408, 6.515], [7.48, 7.823, 7.949], [7.986, 2.936, 11.351], [4.714, 9.126, 6.387], [2.556, 3.998, 7.371], [9.209, 3.933, 10.939], [0.956, 6.162, 16.277], [4.931, 5.309, 15.369], [2.221, 1.568, 12.826], [6.7, 4.818, 6.892], [1.29, 4.928, 7.783], [9.978, 6.76, 16.738], [8.785, 9.716, 9.237], [6.403, 5.742, 23.554], [1.153, 8.496, 21.794], [2.724, 3.378, 17.206], [1.145, 5.769, 21.602], [7.658, 7.433, 15.135], [4.304, 7.243, 18.366], [1.58, 2.49, 18.758], [4.657, 8.498, 21.782], [4.655, 0.523, 21.597], [6.403, 0.492, 23.55], [8.244, 2.03, 17.881], [2.9, 5.744, 23.548], [9.906, 9.616, 22.091], [8.151, 1.779, 23.187], [4.729, 9.74, 17.956], [8.152, 7.028, 23.184], [1.158, 0.641, 19.466], [6.072, 1.613, 19.09], [9.683, 7.1, 19.418], [4.653, 1.781, 23.18], [4.652, 3.247, 21.791], [6.482, 3.233, 17.87], [6.359, 6.987, 19.964], [9.903, 8.181, 23.619], [2.824, 5.056, 19.985], [8.077, 0.594, 19.368], [6.401, 8.184, 23.606], [4.693, 5.606, 19.464], [4.653, 7.033, 23.175], [8.06, 9.136, 13.058], [6.401, 2.934, 23.615], [6.478, 4.427, 19.786], [1.149, 3.244, 21.791], [9.9, 5.739, 23.554], [8.159, 8.493, 21.794], [10.061, 8.67, 17.988], [9.898, 4.363, 22.084], [9.899, 2.932, 23.612], [8.343, 4.51, 17.88], [9.973, 4.555, 19.87], [8.086, 5.888, 19.464], [2.899, 4.364, 22.084], [9.968, 9.806, 19.817], [2.906, 8.183, 23.605], [2.901, 8.682, 17.458], [9.906, 0.491, 23.563], [9.985, 3.142, 18.261], [7.437, 6.902, 17.753], [2.9, 2.933, 23.611], [2.906, 9.616, 22.08], [8.158, 0.518, 21.606], [4.654, 5.768, 21.598], [6.216, 2.174, 15.986], [1.151, 1.78, 23.183], [2.907, 0.492, 23.548], [9.635, 9.453, 16.158], [8.378, 1.412, 11.411], [6.36, 9.773, 20.026], [8.113, 5.873, 16.136], [6.403, 4.365, 22.085], [8.149, 3.24, 21.791], [1.15, 7.03, 23.183], [1.244, 9.985, 17.791], [8.612, 3.98, 15.146], [8.15, 5.768, 21.602], [1.028, 6.018, 19.514], [6.026, 9.746, 15.181], [2.987, 10.267, 19.917], [1.148, 0.521, 21.602], [7.994, 9.473, 18.153], [6.409, 9.616, 22.08], [6.19, 8.357, 18.515], [10.459, 3.612, 14.869], [4.485, 3.938, 18.219], [8.205, 0.937, 14.354], [2.016, 7.368, 16.196], [8.711, 0.285, 12.705], [4.695, 0.835, 15.448], [7.224, 3.47, 12.76], [9.846, 1.73, 19.669], [4.713, 8.387, 14.656], [0.535, 2.91, 16.472], [3.542, 9.584, 15.521], [10.346, 7.97, 12.324], [1.311, 5.159, 17.616], [1.547, 7.747, 18.76], [4.81, 6.894, 15.633], [4.607, 2.005, 13.746], [8.585, 7.51, 12.188], [7.478, 2.602, 14.682], [7.738, 6.055, 12.85], [4.765, 0.346, 19.564], [8.003, 9.382, 15.136]]}, "structure_after_r2SCAN": {"cell_angstrom": [10.5, 10.5, 29.0], "elements": "O O Si O O O O Si O O O Si O O O Si O Si Si O O O O O O O Si O Si Si O O O Si O O Si O Si O Si O O O O Si O O Si O Si O O O O Si O O Si O O Si Si O O Si Si O Si Si O O O O Hf O O O O O O O O O Hf Hf O Hf Hf O O Hf O Hf O O O Hf O Hf Hf O O O O O O Hf Hf O O O Hf Hf O O Hf O Hf O O Hf O O O Hf O O O O Hf Hf O Hf O O O Hf O O O O Hf Hf Ga O O O Ga Sn O O Ga O O O O O O O Ga Ga O Ga Sn", "tags": "100010011000011001001011001001101010111110011001111100111000010011110011221211122212221211122112112121212221221112121211222212211112221121112121111111111111111111111", "positions_angstrom": [[6.448, 9.035, 10.076], [10.329, 9.98, 5.607], [3.38, 1.358, 6.31], [6.757, 5.049, 8.504], [0.736, 9.344, 10.11], [6.169, 8.656, 5.806], [4.841, 9.188, 7.989], [3.727, 9.044, 11.888], [5.331, 5.112, 13.637], [3.032, 5.545, 5.381], [8.821, 7.913, 5.682], [7.364, 7.682, 6.35], [7.902, 3.769, 6.535], [8.337, 7.298, 10.39], [3.676, 2.126, 10.852], [0.332, 0.782, 6.425], [10.494, 8.426, 7.715], [4.287, 2.032, 9.323], [10.331, 9.633, 8.804], [9.469, 2.91, 8.531], [10.316, 2.624, 13.189], [4.723, 3.605, 9.131], [3.467, 4.584, 15.495], [5.319, 0.787, 9.511], [10.488, 4.592, 6.826], [1.016, 7.548, 5.416], [10.313, 3.425, 9.834], [3.54, 8.05, 6.044], [9.413, 3.357, 6.97], [6.507, 5.082, 12.559], [3.36, 1.772, 16.547], [0.295, 0.471, 8.028], [0.637, 2.267, 10.656], [10.304, 8.426, 6.085], [4.572, 7.992, 12.744], [1.853, 0.997, 5.989], [0.684, 9.12, 11.714], [5.903, 5.202, 11.056], [3.725, 1.504, 12.362], [0.075, 0.146, 12.271], [0.699, 1.74, 12.196], [9.912, 2.078, 6.103], [6.963, 6.157, 6.046], [6.911, 3.019, 10.116], [0.841, 4.573, 9.31], [3.625, 4.202, 6.148], [1.872, 6.428, 7.547], [2.166, 8.982, 12.268], [7.778, 8.414, 9.412], [3.875, 9.036, 10.287], [6.043, 4.3, 9.713], [0.601, 5.361, 14.672], [3.558, 1.579, 7.917], [3.666, 2.724, 5.458], [6.131, 4.927, 16.076], [5.117, 9.68, 9.469], [4.291, 10.496, 12.326], [4.324, 0.111, 5.843], [2.386, 6.914, 6.063], [5.187, 4.408, 6.515], [7.48, 7.823, 7.949], [7.983, 2.945, 11.285], [4.714, 9.126, 6.387], [2.556, 3.998, 7.371], [9.205, 3.953, 10.913], [0.841, 6.266, 15.978], [4.81, 5.401, 15.166], [2.165, 1.56, 12.786], [6.7, 4.818, 6.892], [1.29, 4.928, 7.783], [9.852, 6.829, 16.44], [8.79, 9.694, 9.267], [6.296, 5.885, 23.232], [1.045, 8.639, 21.471], [2.626, 3.494, 16.983], [1.037, 5.911, 21.28], [7.471, 7.564, 14.939], [4.178, 7.435, 18.104], [1.485, 2.634, 18.542], [4.549, 8.641, 21.46], [4.548, 0.666, 21.275], [6.296, 0.635, 23.227], [8.153, 2.164, 17.591], [2.793, 5.886, 23.226], [9.798, 9.759, 21.769], [8.044, 1.922, 22.864], [4.641, 9.937, 17.608], [8.044, 7.171, 22.862], [1.056, 0.774, 19.158], [5.985, 1.753, 18.832], [9.575, 7.235, 19.114], [4.545, 1.924, 22.858], [4.544, 3.39, 21.469], [6.39, 3.377, 17.624], [6.249, 7.154, 19.652], [9.795, 8.324, 23.296], [2.718, 5.211, 19.664], [7.98, 0.711, 19.032], [6.293, 8.326, 23.283], [4.584, 5.769, 19.162], [4.545, 7.176, 22.853], [7.988, 9.171, 12.937], [6.293, 3.076, 23.293], [6.369, 4.59, 19.506], [1.041, 3.387, 21.468], [9.792, 5.882, 23.232], [8.051, 8.636, 21.471], [10.01, 8.778, 17.677], [9.79, 4.506, 21.762], [9.792, 3.074, 23.289], [8.23, 4.64, 17.615], [9.868, 4.696, 19.572], [7.977, 6.04, 19.162], [2.792, 4.507, 21.762], [9.834, 9.938, 19.474], [2.799, 8.325, 23.283], [2.792, 8.82, 17.153], [9.799, 0.633, 23.241], [9.878, 3.274, 17.984], [7.328, 7.016, 17.458], [2.793, 3.075, 23.289], [2.798, 9.758, 21.758], [8.051, 0.66, 21.284], [4.546, 5.911, 21.276], [6.117, 2.241, 15.824], [1.044, 1.922, 22.861], [2.8, 0.634, 23.225], [9.651, 9.493, 15.838], [8.379, 1.424, 11.309], [6.271, 9.896, 19.688], [8.008, 5.964, 15.839], [6.295, 4.507, 21.763], [8.042, 3.382, 21.469], [1.042, 7.173, 22.86], [1.158, 10.125, 17.486], [8.534, 4.006, 14.991], [8.043, 5.91, 21.28], [0.912, 6.15, 19.207], [5.934, 9.829, 15.044], [2.892, 10.376, 19.594], [1.041, 0.664, 21.28], [7.864, 9.643, 17.723], [6.302, 9.759, 21.758], [6.082, 8.487, 18.175], [10.373, 3.687, 14.658], [4.387, 4.076, 17.966], [8.131, 0.973, 14.224], [1.872, 7.496, 15.916], [8.683, 0.287, 12.59], [4.604, 0.886, 15.338], [7.172, 3.477, 12.671], [9.743, 1.852, 19.374], [4.684, 8.464, 14.482], [0.474, 2.998, 16.25], [3.431, 9.659, 15.259], [10.297, 7.96, 12.305], [1.203, 5.282, 17.328], [1.412, 7.879, 18.447], [4.678, 6.976, 15.47], [4.559, 2.048, 13.643], [8.534, 7.515, 12.173], [7.398, 2.625, 14.538], [7.761, 6.014, 12.88], [4.667, 0.482, 19.243], [7.907, 9.485, 15.021]]}, "run_times": ["melt and quench of 2 cells with the learned potential PET-MAD, 64 runs (165 atoms): 4,170 to 7,216 s each on 4 vCPUs (AMD EPYC).", "r²SCAN relaxation, 128 runs (165 atoms): 129 to 1,462 s each on 16 vCPUs (AMD EPYC, Intel Xeon).", "HSE06 single point, 4 runs (165 atoms): 573 to 1,313 s each on 16 vCPUs (AMD EPYC, Intel Xeon)."]}